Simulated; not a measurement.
{"formula": "AgCuF5", "space_group": "P-1", "property": "altermagnetism and spin splitting", "method": {"name": "r²SCAN+U (U = 3 eV on Cu)", "program": "dft", "known_error": "Its classing of a given order agreed with a second analysis for all 137 antiferromagnets in our tests, so it is as sure as the calculated order and structure."}, "notes": ["In the calculated order, spins are opposed in all of the Cu–Cu pairs at 3.74 Å and in none at 5.17 Å. The real crystal's pattern can be another.", "The remaining notes are on the crystal's structure and ground state.", "In our tests on five chlorides and bromides, the gap in r²SCAN with a U was up to 1.5 eV too narrow. We have tested no fluoride, whose gap may be several eV too narrow.", "r²SCAN+U can choose the wrong magnetic order, or give one to a crystal that really has none.", "Where Cu is beyond divalent, the gap and the moments can be false: r²SCAN with a U gave both to LaCuO₃, whose films are paramagnetic metals (Wang et al., arXiv:2504.07369, 2025)."], "structure": {"cell": {"a": 3.74, "b": 5.386, "c": 5.17, "alpha": 95.44, "beta": 106.21, "gamma": 104.99}, "sites": [["Ag", "1a", 0, 0, 0], ["Cu", "1g", 0, 0.5, 0.5], ["F", "1h", 0.5, 0.5, 0.5], ["F", "2i", 0.0568, 0.2998, 0.8235], ["F", "2i", 0.2362, 0.84, 0.7571]], "relaxed_in": "r²SCAN+U (U = 3 eV on Cu)", "starting_structure": "a calculated one, made by putting other elements into a structure from the Materials Project or the Crystallography Open Database and relaxing it with the learned potential PET-OMat"}, "values": {"is_altermagnet": false, "largest_spin_moment_within_a_sphere_μB": 0.83}, "ground_state": {"method": "r²SCAN+U", "program": "dft", "energy_above_hull_meV_per_atom": 1, "magnetic_order": "antiferromagnetic"}, "notes_on_the_results": {"notes": ["It isn't an altermagnet, since a translation takes one spin's atoms to the other's, which makes the two spins' bands the same at every k-point. None of the orders that were searched is one."]}}